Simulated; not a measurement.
{"formula": "KPuO2(NO3)3", "space_group": "C2/c", "property": "magnetic ground state among collinear orders", "method": {"name": "r²SCAN+U (U = 1 eV on Pu)", "program": "dft", "known_error": "Our tests don't give its error for the magnetic order of a compound of Np or Pu, and it can choose the wrong order, or give one to a crystal that really has none."}, "notes": ["The moments are spins alone, and a site's is that within a sphere whose radius is about 0.4 of its atom's shortest bond.", "A label such as O4 counts that element's sites, in the structure's order.", "The values with spin–orbit coupling rest on a further run, with no atom moved and the spins started along c. All the others leave it out. A small change in an actinide's spin doesn't show that the coupling matters little.", "The moments on plutonium are the spins alone, without the orbital moment, which opposes the spin and is usually as large or larger. The real moments on plutonium, and their order, may be quite different, or they may vanish."], "caution": "Some of these results are doubtful; see the notes after them.", "values": {"magnetic_order": "ferromagnetic", "kind_of_order_is_decided_in_this_method": false, "net_moment_μB_per_formula_unit": 2.0, "magnetisation_T": 0.1, "site_moments_μB": {"Pu": 1.63, "O4": -0.11}, "with_spin_orbit": {"sizes_of_spin_moments_μB": {"Pu": 1.52}, "net_spin_moment_μB_per_formula_unit": 1.89}, "without_it_on_the_same_k_points": {"sizes_of_spin_moments_μB": {"Pu": 1.63}, "net_spin_moment_μB_per_formula_unit": 2.0}, "list_of_orders": [{"order": "spins opposed in all of the Pu–Pu pairs at 6.01 Å and none at 6.15 Å", "energy_meV_per_magnetic_atom": -0.1}, {"order": "spins opposed in none of the Pu–Pu pairs at 6.01 Å and all at 6.15 Å", "energy_meV_per_magnetic_atom": -0.1}, {"order": "spins opposed in half of the Pu–Pu pairs at 6.01 Å and none at 6.15 Å", "energy_meV_per_magnetic_atom": -0.1}, {"order": "spins opposed in half of the Pu–Pu pairs at 6.01 Å and all at 6.15 Å", "energy_meV_per_magnetic_atom": 0.0}, {"order": "parallel spins", "energy_meV_per_magnetic_atom": 0}]}, "structure": {"cell": {"a": 13.574, "b": 9.328, "c": 7.929, "beta": 116.43}, "sites": [["K", "4c", 0.25, 0.25, 0], ["Pu", "4e", 0, 0.2419, 0.25], ["N", "4e", 0, 0.5512, 0.25], ["N", "8f", 0.1613, 0.0833, 0.5687], ["O", "4e", 0, 0.6813, 0.25], ["O", "8f", 0.0716, 0.4785, 0.3847], ["O", "8f", 0.0947, 0.0213, 0.4175], ["O", "8f", 0.0963, 0.2424, 0.1623], ["O", "8f", 0.1495, 0.2183, 0.5747], ["O", "8f", 0.2314, 0.0177, 0.6992]], "relaxed_in": "r²SCAN+U (U = 1 eV on Pu)", "starting_structure": "a guess, made by putting other elements into another crystal's structure, and relaxing or resizing it with learned potentials"}, "ground_state": {"method": "r²SCAN+U", "program": "dft", "energy_above_hull_meV_per_atom": 0}, "notes_on_the_results": {"notes": ["By their coarse meshes of k-points, the list's energies can be several meV off.", "The lowest orders that were compared lie within 1 meV per magnetic atom of each other, so in this method the crystal would order only below about 10 K, if at all, unless other pairs of spins couple more strongly.", "The magnetic order is undecided, since the lowest states are too close to rank with confidence. One of them has opposed spins and no net moment, and the values are for another.", "This is the lowest state found from ten collinear starts. The list's distances and energies, per Pu, are from rougher runs with fewer k-points, on the structure relaxed from parallel spins. The differences below zero are too small for those runs to tell, and the lowest had no final run. The list leaves out further states, from 0.0 up.", "The electrons with a U may settle in several states, and this is the lowest that a search found in this cell."]}}